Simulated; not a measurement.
{"formula": "SrBi2S4", "space_group": "Cmcm", "property": "band gap under pressure", "method": {"name": "r²SCAN+rVV10, from cells of slightly less and more volume with the shape and atoms relaxed, at 0 K", "program": "dft", "known_error": "In our tests of r²SCAN on nine mostly stiff crystals without moments, the gap's dE/d ln V was on average 1.0 eV from the measured one and its dE/dP 7 meV per GPa, though a soft crystal's error per GPa can be many times that."}, "notes": ["The remaining notes are on the crystal's structure and ground state.", "The ground state's two gaps alone don't show whether spin–orbit coupling has inverted the bands.", "Without spin–orbit coupling, the gap in r²SCAN+rVV10 of a compound of Pb, Bi or Po can be far wider than the real one, as it is in PbTe and Bi₂Te₃.", "With spin–orbit coupling a gap in r²SCAN+rVV10 is usually too narrow, unless the bands are inverted, so it needn't be nearer the real one than the gap without."], "caution": "Some of these results are doubtful; see the notes after them.", "structure": {"cell": {"a": 4.02, "b": 13.28, "c": 13.633}, "sites": [["Sr", "4c", 0, 0.114, 0.25], ["Bi", "8f", 0, 0.3662, 0.0719], ["S", "4a", 0, 0, 0], ["S", "4c", 0, 0.4552, 0.25], ["S", "8f", 0, 0.272, 0.6184]], "relaxed_in": "r²SCAN+rVV10", "starting_structure": "a calculated one from the Alexandria database"}, "values": {"gap_slope_with_pressure_meV_per_GPa": -14.5, "gap_slope_with_log_volume_eV": 0.92, "least_direct_gap_slope_with_log_volume_eV": 0.92, "hydrostatic_bulk_modulus_GPa": 63.0}, "ground_state": {"method": "r²SCAN+rVV10", "program": "dft", "energy_above_hull_meV_per_atom": 21, "band_gap_eV": 1.28, "band_gap_with_spin_orbit_eV": 0.51, "magnetic_order": "none"}, "notes_on_the_results": {"notes": ["With 2% less and more volume (steps of 0.02 in ln V), and the shape and atoms relaxed, the pressure changes by +1.32 and −1.20 GPa, which is a bulk modulus of 63.0 GPa. Each 1% of volume changes a by 0.30%, b by 0.33% and c by 0.38%.", "The r²SCAN+rVV10 gap changes by −21 meV when squeezed and by +16 meV when stretched, so dE/d ln V is 0.92 eV and dE/dP is −14.5 meV per GPa.", "The gap stays direct, so the least direct gap has nearly the same slope.", "A slope of under 1 eV in the volume is within the method's error, so even its sign is unsure.", "Spin–orbit coupling more than halves the gap in r²SCAN+rVV10, so these values, which leave it out, may be far off.", "The remaining notes are on the crystal's structure and ground state.", "Another structure of this formula, one built by analogy with a form of PbBi₂S₄, in space group Pnma, lies 20 meV per atom below the crystal."]}, "run_times": {"this_property": ["r²SCAN+rVV10 relaxation in a fixed cell, 6 runs (14 atoms, 108 k-points): from 10 s (1 step) to 19 s (5 steps) on 16 vCPUs (AMD EPYC), summing to 88 s.", "r²SCAN+rVV10 single point with band energies, 3 runs (14 atoms, 24 k-points, bands at 32 k-points): 6 to 8 s each on 16 vCPUs (AMD EPYC), summing to 21 s.", "Together these used 29 vCPU-minutes."]}}